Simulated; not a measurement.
{"formula": "La5Co6", "space_group": "Cmmm", "property": "altermagnetism and spin splitting", "method": {"name": "r²SCAN", "program": "dft", "known_error": "Its classing of a given order agreed with a second analysis for all 137 antiferromagnets in our tests, so it is as sure as the calculated order and structure."}, "notes": ["These values belong to the calculated collinear order, which may well not be the real one, and another order would have others.", "The remaining notes are on the crystal's structure and ground state.", "r²SCAN puts the magnetic metals Cr, Fe and Co too low in energy beside many of their compounds, so one that has been made can seem unstable, most of all where that element is among its competing phases.", "r²SCAN can give a metal moments that are too large, or that the real one lacks, and can choose the wrong order."], "caution": "The crystal's structure or ground state is in some doubt; see the notes after the results.", "values": {"is_altermagnet": false, "largest_spin_moment_within_a_sphere_μB": 1.62}, "structure": {"cell": {"a": 3.956, "b": 31.01, "c": 4.186}, "sites": [["La", "2a", 0, 0, 0], ["La", "4i", 0, 0.3914, 0], ["La", "4j", 0, 0.1973, 0.5], ["Co", "4i", 0, 0.2674, 0], ["Co", "4j", 0, 0.0742, 0.5], ["Co", "4j", 0, 0.4619, 0.5]], "relaxed_in": "r²SCAN", "starting_structure": "a calculated one from the Alexandria database"}, "ground_state": {"method": "r²SCAN", "program": "dft", "energy_above_hull_meV_per_atom": 100, "magnetic_order": "antiferromagnetic"}, "notes_on_the_results": {"notes": ["In the calculated order, spins are parallel out to 4.01 Å, and opposed in all of the Co1–Co1 pairs at 4.19 Å and in all of the Co2–Co2 pairs at 4.19 Å. An element's sites are numbered as they come in the structure. The real crystal's pattern can be another.", "It isn't an altermagnet, since a translation takes one spin's atoms to the other's, which makes the two spins' bands the same at every k-point. None of the orders that were searched is one.", "The remaining notes are on the crystal's structure and ground state.", "In its magnetic order, a distortion shifts atoms by up to 0.02 Å, which is averaged out in the structure that is given."]}}